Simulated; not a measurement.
{"formula": "ZnSiO3", "space_group": "C2/c", "property": "spin–orbit splittings at the band edges", "method": {"name": "r²SCAN with spin–orbit coupling", "program": "dft", "known_error": "In our tests on 11 semiconductors with no atom heavier than tellurium, r²SCAN's split-off energies were typically 5% under the measured ones (in Carrier and Wei, arXiv:cond-mat/0403409), while its gaps are usually too narrow, and its spin splittings have had only one test against measurement (Sakano et al., arXiv:1205.3005)."}, "notes": ["The bands, and so the gap, were made self-consistent with spin–orbit coupling, with no atom moved.", "The crystal has an inversion, which with time reversal keeps every level twofold, so no band's spins are split.", "Coordinates of k are in the reciprocal axes of the conventional cell.", "The remaining notes are on the crystal's structure and ground state.", "The measured crystal that matches it was made under high pressure, and may be only metastable at normal pressure.", "The gap in r²SCAN is typically 20 to 30% too narrow, by our tests."], "values": {"r²SCAN_gap_without_the_coupling_eV": 4.21, "r²SCAN_gap_with_the_coupling_eV": 4.21, "valence_top_at": "zone-boundary point k = (0, 1, 0)", "conduction_bottom_at": "Γ", "valence_spin_splitting_meV": 0, "valence_spin_splitting_coefficient_α_eV_Å": 0, "conduction_spin_splitting_meV": 0, "conduction_spin_splitting_coefficient_α_eV_Å": 0}, "structure": {"cell": {"a": 9.8, "b": 9.204, "c": 5.294, "beta": 111.73}, "sites": [["Zn", "4e", 0, 0.109, 0.25], ["Zn", "4e", 0, 0.7661, 0.25], ["Si", "8f", 0.1976, 0.4154, 0.2334], ["O", "8f", 0.1207, 0.2606, 0.1253], ["O", "8f", 0.1231, 0.0865, 0.644], ["O", "8f", 0.1448, 0.4735, 0.4737]], "relaxed_in": "r²SCAN", "starting_structure": "a calculated one from the Materials Project"}, "ground_state": {"method": "r²SCAN", "program": "dft", "energy_above_hull_meV_per_atom": 28, "magnetic_order": "none"}, "notes_on_the_results": {"notes": ["Without the coupling, neither edge is a threefold level that lies clear of the other bands, so no split-off energy is given.", "The remaining notes are on the crystal's structure and ground state.", "The crystal's relaxation began in space group P2_1/c with 40 atoms in the primitive cell, and ended within 0.03 Å of the higher symmetry of space group C2/c."]}, "run_times": {"this_property": ["r²SCAN+SOC single point with band energies (20 atoms, 45 k-points, with a search for the band edges over many further k-points): 12 s on 16 vCPUs (AMD EPYC)."]}}